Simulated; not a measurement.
{"formula": "Ca2Mn(PO4)2·2H2O", "space_group": "P-1", "property": "effective masses", "method": {"name": "r²SCAN+U without spin–orbit coupling or phonons, as the bare bands' conductivity masses, averaged over each edge's carriers at 300 K", "program": "The DFT code and BoltzTraP2 26.3.1"}, "notes": ["A carrier's mass is the harmonic mean over directions.", "The distance to the next band is the least at one k-point, among the states within 0.1 eV of the edge.", "The moments are held in their order, which a real crystal may have lost at 300 K. Another order, even of nearly the same energy, can halve or double a heavy mass.", "Values are capped at 50 mₑ. A heavier mass is only rough, and the interpolation's noise can make it far too light.", "These masses can depend strongly on the U, and with the same U two codes differed by a quarter in one of our tests. Real carriers in such a crystal may hop as small polarons, which are left out.", "The remaining notes are on the crystal's structure and ground state.", "In our tests on oxides of divalent Mn or Ni, the gap in r²SCAN with a U was mostly too narrow, by up to 1.8 eV.", "r²SCAN+U can choose the wrong magnetic order, or give one to a crystal that really has none."], "caution": "Some of these results are doubtful; see the notes after them.", "values": {"electron_mass_mₑ": 0.5, "electron_masses_by_direction_mₑ": {"at 23° from [110]": 0.49, "at 6° from the normal to the ab plane": 0.5, "at 15° from b": 0.52}, "electron_density_of_states_mass_mₑ": 0.5, "effective_density_of_conduction_states_at_300_K_per_cm3": 8.8e+18, "distance_to_the_next_conduction_band_of_its_spin_eV": 0.42, "hole_mass_mₑ": "over 50", "hole_masses_by_direction_mₑ": {"at 15° from the normal to the ab plane": 41, "at 7° from [110]": "over 50", "at 15° from [1−10]": "over 50"}, "hole_density_of_states_mass_mₑ": 21, "effective_density_of_valence_states_at_300_K_per_cm3": 2.4e+21, "distance_to_the_next_valence_band_of_its_spin_eV": 0.28}, "structure": {"cell": {"a": 5.506, "b": 5.793, "c": 6.558, "alpha": 90.2, "beta": 102.48, "gamma": 108.78}, "sites": [["Ca", "2i", 0.3354, 0.602, 0.2327], ["Mn", "1a", 0, 0, 0], ["H", "2i", 0.0801, 0.282, 0.6569], ["H", "2i", 0.1901, 0.929, 0.4361], ["P", "2i", 0.3514, 0.7529, 0.7672], ["O", "2i", 0.0684, 0.8426, 0.302], ["O", "2i", 0.1207, 0.6922, 0.8814], ["O", "2i", 0.3033, 0.5434, 0.5997], ["O", "2i", 0.3851, 0.9967, 0.6721], ["O", "2i", 0.3974, 0.2472, 0.0686]], "relaxed_in": "r²SCAN+U (U = 1.7 eV on Mn)", "starting_structure": "a calculated one from the Materials Project"}, "ground_state": {"method": "r²SCAN+U", "program": "dft", "energy_above_hull_meV_per_atom": 0, "magnetic_order": "antiferromagnetic"}, "notes_on_the_results": {"notes": ["Holes: 40.7 mₑ at 15° from the normal to the ab plane, 74 at 7° from [110] and 260 at 15° from [1−10], with a harmonic mean of 72. Their density-of-states mass, with all bands and valleys, is 21.2 mₑ. At the edge's own wavevector, the next band of its spin lies 0.29 eV lower. Among the states within 0.1 eV of the edge, that vertical distance falls to about 0.28 eV.", "The magnetic cell is twice as large as the crystal's primitive cell. That folds the bands, so the next band can be the same one, brought from another wavevector."], "on_the_method": {"known_error": "We have no test on magnets or on bands as narrow as its holes', whose masses depend strongly on the functional and the U, and whose real carriers often hop as small polarons."}}, "run_times": {"this_property": ["r²SCAN+U single point with band energies, 6 runs (38 atoms, 120 k-points, spin-polarised): from 26 s (bands at 1 k-point) to 1.7 min (bands at 320 k-points) on 16 vCPUs (AMD EPYC), summing to 7.5 min.", "BoltzTraP2, band interpolation and Boltzmann transport (38 atoms, 6 bands, 374 irreducible k-points): 8 s on 4 vCPUs (AMD EPYC).", "Together these used 2.0 vCPU-hours."]}}